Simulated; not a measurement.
{"formula": "V2P4S13", "space_group": "P-1", "property": "band gap and magnetic moments under pressure", "method": {"name": "r²SCAN+rVV10, from cells of slightly less and more volume with the shape and atoms relaxed, at 0 K", "program": "dft", "known_error": "In our tests of r²SCAN on nine mostly stiff crystals without moments, the gap's dE/d ln V was on average 1.0 eV from the measured one and its dE/dP 7 meV per GPa, though a soft crystal's error per GPa can be many times that, and those tests say nothing of a magnet's slopes."}, "notes": ["Its molecules, chains or layers are only weakly bound to one another, so the modulus, and any slope per GPa, is rough.", "The remaining notes are on the crystal's structure and ground state.", "Without a U, the gap in r²SCAN+rVV10 of a compound with moments on an open d shell can be several times too narrow.", "r²SCAN+rVV10 can choose the wrong magnetic order, or give one to a crystal that really has none."], "caution": "Some of these results are doubtful; see the notes after them.", "values": {"gap_slope_with_pressure_meV_per_GPa": -54.3, "gap_slope_with_log_volume_eV": 0.83, "least_direct_gap_slope_with_log_volume_eV": 0.71, "log_moment_slope_with_log_volume": 0.07, "hydrostatic_bulk_modulus_GPa": 15.3}, "structure": {"cell": {"a": 9.112, "b": 9.717, "c": 11.637, "alpha": 72.34, "beta": 69.34, "gamma": 69.78}, "sites": [["V", "2i", 0.1021, 0.0034, 0.1122], ["V", "2i", 0.3953, 0.4976, 0.3889], ["P", "2i", 0.0027, 0.257, 0.8937], ["P", "2i", 0.2594, 0.4286, 0.2228], ["P", "2i", 0.2761, 0.0659, 0.2523], ["P", "2i", 0.3744, 0.7677, 0.4789], ["S", "2i", 0.0263, 0.1788, 0.7432], ["S", "2i", 0.0363, 0.1344, 0.2849], ["S", "2i", 0.0747, 0.5069, 0.1284], ["S", "2i", 0.1547, 0.8464, 0.9587], ["S", "2i", 0.1739, 0.3904, 0.408], ["S", "2i", 0.1962, 0.7069, 0.456], ["S", "2i", 0.2062, 0.2066, 0.9434], ["S", "2i", 0.3591, 0.999, 0.4155], ["S", "2i", 0.3679, 0.9133, 0.1431], ["S", "2i", 0.3809, 0.7335, 0.6552], ["S", "2i", 0.4006, 0.2339, 0.1472], ["S", "2i", 0.4164, 0.5551, 0.1672], ["S", "2i", 0.4126, 0.3674, 0.612]], "relaxed_in": "r²SCAN+rVV10", "starting_structure": "a measured one from the Crystallography Open Database"}, "ground_state": {"method": "r²SCAN+rVV10", "program": "dft", "energy_above_hull_meV_per_atom": 0, "band_gap_eV": 0.81, "magnetic_order": "ferrimagnetic"}, "notes_on_the_results": {"notes": ["With 2% less and more volume (steps of 0.02 in ln V), and the shape and atoms relaxed, in the same magnetic order, the pressure changes by +0.34 and −0.27 GPa, which is a bulk modulus of 15.3 GPa. Each 1% of volume changes a by 0.37%, b by 0.18% and c by 0.32%, and the angles too.", "The r²SCAN+rVV10 gap changes by −18 meV when squeezed and by +15 meV when stretched, so dE/d ln V is 0.83 eV and dE/dP is −54.3 meV per GPa.", "The least direct gap changes by −16 meV when squeezed and by +13 meV when stretched, so its dE/d ln V is 0.71 eV and its dE/dP is −46.2 meV per GPa.", "The integral of the spin density's size, which is 0.26 μB per atom, changes by −0.14% when squeezed and by +0.12% when stretched, so d ln m/d ln V is 0.07.", "A slope of under 1 eV in the volume is within the method's error, so even its sign is unsure.", "The remaining notes are on the crystal's structure and ground state.", "Its opposed V moments are equal, as in an antiferromagnet, and it counts as ferrimagnetic only because no symmetry relates their sites."]}, "run_times": {"this_property": ["r²SCAN+rVV10 relaxation in a fixed cell, 11 runs (38 atoms, 48 k-points, spin-polarised): from 2.0 min (3 steps) to 4.5 min (7 steps) on 16 vCPUs (AMD EPYC), summing to 34 min.", "r²SCAN+rVV10 single point with band energies, 3 runs (38 atoms, 48 k-points, bands at 65 k-points, spin-polarised): 92 s to 1.7 min each on 16 vCPUs (AMD EPYC), summing to 4.9 min.", "Together these used 10 vCPU-hours."]}}